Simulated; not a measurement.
{"material": "amorphous Mg₀.₆La₀.₄O₁.₂ on monolayer MoSe₂", "family": "amorphous insulators on monolayer channels", "design": {"channel": "MoSe2", "host": "Mg", "guest": "La", "share": 0.4, "nitrogen": 0}, "what": "one cell of amorphous Mg₀.₆La₀.₄O₁.₂", "formula": "La20Mg30O60", "method": "Quenched from the melt with the learned potential PET-MAD, which also gave the vibrations, and relaxed with its cell in r²SCAN (our DFT code). The gap with vibrations is from one snapshot, so its difference from the gap at rest is noisy. A gap is at Γ. It passes over one filled level for every 20 anions, and up to as many empty ones that are spread over fewer than ten atoms. The optical permittivity is from r²SCAN in VASP.", "check_against_measurements": {"summary": "This method failed its check, against 20 barriers for holes by photoemission on MoS₂ and WS₂ of one or more layers. A change of insulator was 1.31 eV off (root mean square), where 0.5 was allowed and predicting no change gives 1.28. The values were 1.0 eV off, and the worst, one each of TiO₂ and ZnO, 2.5 eV. Three changes of channel on silica were 0.95 eV off, against 0.57. Six conduction edges by internal photoemission were from 0.4 eV too low to 1.4 eV too high. These figures are from before hydrogen was tethered to the anions in the melt. The channel's gap, which the barrier for electrons subtracts, is unchecked, as are the density, the permittivity and the bonds.", "properties": {}}, "caveats": ["By our own rule, a cell is partly crystallised if its cations' strongest Bragg peak is over half a perfect crystal's. Glassy ones have 0.15 to 0.4 of it, and some lie between.", "The hybrid's gaps of these glasses can miss those of real films by about 2 eV either way. Silica's is 9.9 eV against a measured 8.9 (Afanas'ev and Stesmans, 2000)."], "quench_ps": 14.4, "partly_crystallised": false, "density_g_cm3": 4.632, "optical_permittivity_zz": 3.512, "gap_ev": {"r2scan": 3.525, "hse06": 4.462, "dielectric_dependent_pbe0": 5.495, "dielectric_dependent_pbe0_with_vibrations": 5.379}, "cations": {"La": {"anions_around": 6.35, "median_bond_angstrom": 2.455}, "Mg": {"anions_around": 4.233, "median_bond_angstrom": 1.993}}, "largest_force_left_ev_angstrom": 0.036, "structure_from_learned_potential": {"lattice_angstrom": [[11.634, 0.0, 0.0], [0.0, 11.634, 0.0], [0.0, 0.0, 11.634]], "sites_fractional": [["Mg", 0.6703, 0.6777, 0.6045], ["O", 0.9246, 0.9944, 0.1064], ["Mg", 0.1902, 0.8803, 0.3574], ["Mg", 0.3817, 0.2653, 0.3784], ["La", 0.1665, 0.1827, 0.5646], ["Mg", 0.7401, 0.3086, 0.4689], ["O", 0.4184, 0.2552, 0.1892], ["La", 0.8772, 0.1369, 0.2772], ["La", 0.5927, 0.5477, 0.0048], ["O", 0.8456, 0.3595, 0.345], ["La", 0.8528, 0.8254, 0.2477], ["O", 0.7989, 0.9531, 0.3878], ["Mg", 0.1735, 0.7636, 0.9065], ["La", 0.9752, 0.2818, 0.9914], ["La", 0.4391, 0.9306, 0.8797], ["La", 0.3577, 0.2961, 0.9983], ["O", 0.5981, 0.9899, 0.0922], ["Mg", 0.6883, 0.7775, 0.8306], ["La", 0.2303, 0.4751, 0.5117], ["O", 0.9939, 0.4803, 0.1081], ["O", 0.6285, 0.9372, 0.823], ["O", 0.2196, 0.7559, 0.4927], ["O", 0.1939, 0.6651, 0.0401], ["Mg", 0.169, 0.3818, 0.7627], ["O", 0.4868, 0.4065, 0.3555], ["O", 0.8648, 0.6156, 0.3165], ["La", 0.4333, 0.0379, 0.2087], ["O", 0.7129, 0.5252, 0.5298], ["O", 0.2373, 0.0077, 0.4643], ["O", 0.1439, 0.9097, 0.9913], ["O", 0.7004, 0.1886, 0.3507], ["O", 0.049, 0.2081, 0.1937], ["O", 0.662, 0.235, 0.7976], ["Mg", 0.6991, 0.3001, 0.9456], ["Mg", 0.358, 0.657, 0.0773], ["Mg", 0.1489, 0.1189, 0.3186], ["O", 0.0939, 0.4887, 0.356], ["Mg", 0.3924, 0.4425, 0.22], ["O", 0.8923, 0.1634, 0.8555], ["O", 0.412, 0.8244, 0.063], ["La", 0.3995, 0.7112, 0.3878], ["O", 0.8346, 0.0519, 0.6439], ["Mg", 0.1305, 0.3542, 0.2477], ["O", 0.0314, 0.8097, 0.3489], ["Mg", 0.9249, 0.7901, 0.7215], ["Mg", 0.9159, 0.9884, 0.5093], ["Mg", 0.98, 0.8716, 0.9946], ["O", 0.9535, 0.7368, 0.0925], ["Mg", 0.2469, 0.8578, 0.1154], ["O", 0.8889, 0.9068, 0.8593], ["La", 0.4048, 0.6002, 0.7475], ["O", 0.222, 0.5332, 0.7082], ["O", 0.4666, 0.5917, 0.191], ["La", 0.6591, 0.5931, 0.336], ["O", 0.7777, 0.222, 0.0758], ["O", 0.4009, 0.5471, 0.9492], ["Mg", 0.153, 0.5052, 0.0171], ["O", 0.5532, 0.3452, 0.0134], ["O", 0.3498, 0.3062, 0.5475], ["O", 0.7641, 0.7916, 0.6788], ["O", 0.0936, 0.3633, 0.6101], ["O", 0.0653, 0.4554, 0.8775], ["O", 0.9876, 0.6311, 0.6088], ["La", 0.9302, 0.4717, 0.4976], ["O", 0.6572, 0.7804, 0.2556], ["O", 0.6117, 0.6353, 0.767], ["O", 0.013, 0.1044, 0.4253], ["Mg", 0.5864, 0.8206, 0.1085], ["O", 0.0101, 0.8805, 0.6072], ["La", 0.6238, 0.3, 0.2049], ["Mg", 0.8057, 0.1993, 0.712], ["Mg", 0.2205, 0.1202, 0.8527], ["Mg", 0.6271, 0.8805, 0.4067], ["O", 0.1376, 0.1823, 0.9806], ["O", 0.6893, 0.7322, 0.9946], ["La", 0.4663, 0.2184, 0.706], ["Mg", 0.101, 0.0569, 0.0895], ["O", 0.4053, 0.565, 0.5358], ["La", 0.0859, 0.6477, 0.2318], ["O", 0.4574, 0.1225, 0.3864], ["La", 0.8954, 0.6003, 0.9695], ["O", 0.833, 0.3295, 0.6097], ["O", 0.5985, 0.2763, 0.5532], ["O", 0.7686, 0.4514, 0.9104], ["La", 0.2141, 0.8969, 0.6481], ["Mg", 0.9585, 0.0305, 0.7634], ["O", 0.214, 0.2668, 0.3659], ["La", 0.7573, 0.0337, 0.9671], ["O", 0.3698, 0.0281, 0.6731], ["O", 0.3035, 0.7911, 0.8019], ["Mg", 0.6987, 0.9509, 0.6626], ["O", 0.2536, 0.7577, 0.2498], ["O", 0.497, 0.4204, 0.7107], ["Mg", 0.8683, 0.4709, 0.2248], ["O", 0.5883, 0.7294, 0.4725], ["Mg", 0.6022, 0.1307, 0.4655], ["O", 0.2134, 0.9999, 0.2124], ["O", 0.2442, 0.4261, 0.1353], ["O", 0.7101, 0.4829, 0.1635], ["Mg", 0.4911, 0.4146, 0.5299], ["Mg", 0.4145, 0.0006, 0.4954], ["La", 0.6907, 0.4359, 0.7156], ["O", 0.2828, 0.2699, 0.7983], ["O", 0.1204, 0.0651, 0.7302], ["O", 0.5874, 0.9862, 0.5414], ["Mg", 0.0454, 0.7499, 0.505], ["O", 0.3717, 0.099, 0.9414], ["O", 0.4521, 0.8976, 0.3568], ["O", 0.0234, 0.709, 0.8426], ["Mg", 0.0698, 0.5815, 0.7456]]}, "structure_after_r2scan": {"lattice_angstrom": [[11.577, -0.009, 0.006], [-0.009, 12.051, 0.095], [0.006, 0.095, 11.48]], "sites_fractional": [["Mg", 0.6833, 0.6821, 0.6125], ["O", 0.9234, 0.9915, 0.1116], ["Mg", 0.1903, 0.8813, 0.3547], ["Mg", 0.3779, 0.2585, 0.3678], ["La", 0.1666, 0.1869, 0.5593], ["Mg", 0.7491, 0.2929, 0.4693], ["O", 0.4251, 0.2245, 0.1873], ["La", 0.8742, 0.126, 0.2713], ["La", 0.5948, 0.551, 0.0027], ["O", 0.8388, 0.3631, 0.3446], ["La", 0.8494, 0.821, 0.2513], ["O", 0.7976, 0.9443, 0.3924], ["Mg", 0.1707, 0.76, 0.9059], ["La", 0.9711, 0.2846, 0.9902], ["La", 0.4314, 0.9317, 0.8704], ["La", 0.3524, 0.2748, 0.0098], ["O", 0.6166, 0.9816, 0.108], ["Mg", 0.682, 0.7755, 0.8369], ["La", 0.2243, 0.4787, 0.5123], ["O", 0.992, 0.4804, 0.106], ["O", 0.6277, 0.9329, 0.8309], ["O", 0.2277, 0.768, 0.4925], ["O", 0.1914, 0.6544, 0.036], ["Mg", 0.1729, 0.3804, 0.7637], ["O", 0.4814, 0.3956, 0.3408], ["O", 0.8649, 0.6146, 0.3136], ["La", 0.4431, 0.0317, 0.2131], ["O", 0.7347, 0.5413, 0.5404], ["O", 0.2335, 0.0086, 0.4629], ["O", 0.1432, 0.9044, 0.9884], ["O", 0.7037, 0.1809, 0.3532], ["O", 0.0431, 0.2067, 0.1878], ["O", 0.6519, 0.2345, 0.802], ["Mg", 0.6891, 0.3037, 0.949], ["Mg", 0.3582, 0.6738, 0.0742], ["Mg", 0.1476, 0.1131, 0.3179], ["O", 0.0991, 0.4844, 0.3453], ["Mg", 0.3892, 0.4601, 0.2155], ["O", 0.8865, 0.1701, 0.8581], ["O", 0.4137, 0.8355, 0.0623], ["La", 0.4019, 0.7182, 0.3838], ["O", 0.8333, 0.0543, 0.649], ["Mg", 0.127, 0.3487, 0.2462], ["O", 0.0329, 0.8049, 0.3441], ["Mg", 0.9244, 0.8132, 0.7374], ["Mg", 0.9147, 0.9862, 0.5129], ["Mg", 0.9789, 0.8739, 0.0024], ["O", 0.9513, 0.7354, 0.089], ["Mg", 0.2504, 0.8717, 0.1141], ["O", 0.8968, 0.9205, 0.8647], ["La", 0.4108, 0.6076, 0.7375], ["O", 0.2337, 0.5266, 0.7142], ["O", 0.4577, 0.604, 0.1951], ["La", 0.6611, 0.5954, 0.3445], ["O", 0.7716, 0.2217, 0.0768], ["O", 0.4142, 0.586, 0.9398], ["Mg", 0.1546, 0.4999, 0.0168], ["O", 0.5432, 0.3548, 0.0205], ["O", 0.346, 0.306, 0.5417], ["O", 0.7671, 0.7976, 0.6887], ["O", 0.0957, 0.3586, 0.6113], ["O", 0.0669, 0.4561, 0.8756], ["O", 0.0316, 0.607, 0.5832], ["La", 0.9298, 0.4676, 0.4963], ["O", 0.6527, 0.7735, 0.264], ["O", 0.6194, 0.6324, 0.7703], ["O", 0.008, 0.0998, 0.4232], ["Mg", 0.5889, 0.8183, 0.1107], ["O", 0.0074, 0.871, 0.6024], ["La", 0.6229, 0.3043, 0.2122], ["Mg", 0.7962, 0.1991, 0.7145], ["Mg", 0.2212, 0.1202, 0.8459], ["Mg", 0.6269, 0.8789, 0.4183], ["O", 0.131, 0.1788, 0.9725], ["O", 0.6907, 0.7301, 0.0003], ["La", 0.4617, 0.2256, 0.7037], ["Mg", 0.0979, 0.0589, 0.0856], ["O", 0.405, 0.5578, 0.5108], ["La", 0.0859, 0.6495, 0.228], ["O", 0.4543, 0.1216, 0.3956], ["La", 0.8989, 0.5981, 0.9659], ["O", 0.8311, 0.3265, 0.6126], ["O", 0.5993, 0.2786, 0.5483], ["O", 0.7687, 0.4478, 0.9098], ["La", 0.2068, 0.9036, 0.6449], ["Mg", 0.9579, 0.0472, 0.7729], ["O", 0.2096, 0.2569, 0.3597], ["La", 0.7537, 0.0368, 0.971], ["O", 0.365, 0.0344, 0.681], ["O", 0.299, 0.7928, 0.7949], ["Mg", 0.6999, 0.9514, 0.6702], ["O", 0.2533, 0.7639, 0.2421], ["O", 0.4953, 0.4264, 0.7013], ["Mg", 0.8647, 0.4736, 0.2241], ["O", 0.5881, 0.7316, 0.4874], ["Mg", 0.6005, 0.1287, 0.4699], ["O", 0.2108, 0.0021, 0.2096], ["O", 0.2483, 0.4132, 0.1298], ["O", 0.7028, 0.4855, 0.1714], ["Mg", 0.4829, 0.4084, 0.5193], ["Mg", 0.4131, 0.0009, 0.5014], ["La", 0.6888, 0.4355, 0.7121], ["O", 0.2852, 0.268, 0.8002], ["O", 0.1161, 0.0683, 0.7245], ["O", 0.5877, 0.9877, 0.5499], ["Mg", 0.0528, 0.7469, 0.503], ["O", 0.3668, 0.0901, 0.9467], ["O", 0.4555, 0.9007, 0.3651], ["O", 0.0209, 0.7061, 0.8317], ["Mg", 0.0809, 0.5825, 0.7423]]}, "run_times": ["r²SCAN and HSE06 on the channel in our DFT code, 2 runs (3 to 12 atoms): 10 to 58 s each on 16 vCPUs (AMD EPYC).", "melt, quench and vibrations of the glass with PET-MAD, 6 runs (110 atoms): 2,169 to 2,348 s each on 4 vCPUs (AMD EPYC).", "r²SCAN relaxation of the glass in our DFT code, 6 runs (110 atoms): 108 to 551 s each on 16 vCPUs (AMD EPYC).", "levels of the glass in our DFT code, once with HSE06 and twice with dielectric-dependent PBE0, 6 runs (110 atoms): 311 to 497 s each on 16 vCPUs (AMD EPYC).", "melt and quench of the film with PET-MAD, 16 runs (144 atoms): 2,261 to 2,611 s each on 4 vCPUs (AMD EPYC).", "relaxation of the sheet on the film with PET-MAD and D3, 16 runs (180 atoms): 464 to 1,614 s each on 4 vCPUs (AMD EPYC).", "r²SCAN+rVV10 relaxation of the stack in our DFT code, 16 runs (180 atoms): 114 to 231 s each on 16 vCPUs (AMD EPYC)."]}